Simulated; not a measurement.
{"formula": "CaCuP2O7", "space_group": "P2_1/c", "property": "shifts of the vibrations at Γ with pressure", "method": {"name": "harmonic modes at Γ, from force constants by displacements in r²SCAN, in cells with 2% less and more volume, with the shape and atoms relaxed, in the same magnetic order", "program": "The DFT code, with our own scripts for the modes and their slopes", "known_error": "We haven't tested a magnet's slopes against measurement, but in 14 insulators without moments, half of 62 measured slopes, all under 10 cm⁻¹ per GPa, were met within 0.4."}, "notes": ["A Grüneisen parameter is −d ln ν/d ln V, and a slope is that times the frequency over the bulk modulus, both at zero pressure and 0 K.", "In our tests, two codes' Grüneisen parameters differed by up to 0.15 for lines above 170 cm⁻¹, and mostly by up to 0.4 for those from 90 to 150, and none under 90 was compared. For a line near 90 cm⁻¹ that pressure softens fast, they were −5.9 and −4.4.", "Polar modes are taken at their transverse frequencies.", "The cell's angles change too, so the axes' changes needn't add up to the volume's.", "The remaining notes are on the crystal's structure and ground state.", "r²SCAN can choose the wrong magnetic order, or give one to a crystal that really has none."], "caution": "The crystal's structure or ground state is in some doubt; see the notes after the results.", "structure": {"cell": {"a": 5.233, "b": 8.035, "c": 13.256, "beta": 111.72}, "sites": [["Ca", "4e", 0.0126, 0.1786, 0.2242], ["Cu", "4e", 0.3163, 0.64, 0.6109], ["P", "4e", 0.3265, 0.2011, 0.0148], ["P", "4e", 0.4108, 0.0277, 0.6643], ["O", "4e", 0.1158, 0.1851, 0.9018], ["O", "4e", 0.1782, 0.0434, 0.7054], ["O", "4e", 0.2517, 0.1021, 0.0995], ["O", "4e", 0.3108, 0.1059, 0.5455], ["O", "4e", 0.3303, 0.6229, 0.7657], ["O", "4e", 0.3738, 0.6653, 0.4716], ["O", "4e", 0.498, 0.6496, 0.1547]], "relaxed_in": "r²SCAN", "starting_structure": "a measured one from the Crystallography Open Database"}, "values": {"highest_mode_slope_cm-1_per_GPa": 5.6, "highest_mode_gruneisen_parameter": 0.34, "least_gruneisen_parameter_of_modes_from_50_cm-1": -0.5, "modes": [{"frequency_cm-1": 79, "symmetry": "Ag", "allowed_in": "Raman", "gruneisen_parameter": -0.5, "slope_cm-1_per_GPa": -0.6, "kinetic_energy_and_motion": "O 38%, Cu 24%, Ca 19%"}, {"frequency_cm-1": 82, "symmetry": "Bg", "allowed_in": "Raman", "gruneisen_parameter": 3.0, "slope_cm-1_per_GPa": 3.5, "kinetic_energy_and_motion": "O 38%, Cu 27%, Ca 19%"}, {"frequency_cm-1": 93, "symmetry": "Au", "allowed_in": "infrared", "gruneisen_parameter": 1.8, "slope_cm-1_per_GPa": 2.3, "kinetic_energy_and_motion": "Cu 47%, O 37%"}, {"frequency_cm-1": 97, "symmetry": "Ag", "allowed_in": "Raman", "gruneisen_parameter": 0.6, "slope_cm-1_per_GPa": 0.8, "kinetic_energy_and_motion": "O 41%, Ca 30%, Cu 22%"}, {"frequency_cm-1": 103, "symmetry": "Bu", "allowed_in": "infrared", "gruneisen_parameter": 0.0, "slope_cm-1_per_GPa": 0.1, "kinetic_energy_and_motion": "O 46%, Cu 27%, P 26%; shifts P₂O₇ groups"}, {"frequency_cm-1": 116, "symmetry": "Au", "allowed_in": "infrared", "gruneisen_parameter": 0.9, "slope_cm-1_per_GPa": 1.5, "kinetic_energy_and_motion": "Ca 44%, O 41%"}, {"frequency_cm-1": 118, "symmetry": "Ag", "allowed_in": "Raman", "gruneisen_parameter": 1.2, "slope_cm-1_per_GPa": 2.0, "kinetic_energy_and_motion": "O 43%, Cu 40%, P 16%"}, {"frequency_cm-1": 121, "symmetry": "Bg", "allowed_in": "Raman", "gruneisen_parameter": 0.9, "slope_cm-1_per_GPa": 1.5, "kinetic_energy_and_motion": "O 53%, Cu 29%"}, {"frequency_cm-1": 126, "symmetry": "Ag", "allowed_in": "Raman", "gruneisen_parameter": 1.1, "slope_cm-1_per_GPa": 1.9, "kinetic_energy_and_motion": "Ca 37%, O 35%, Cu 17%"}, {"frequency_cm-1": 133, "symmetry": "Au", "allowed_in": "infrared", "gruneisen_parameter": 0.9, "slope_cm-1_per_GPa": 1.7, "kinetic_energy_and_motion": "Cu 44%, O 39%"}, {"frequency_cm-1": 133, "symmetry": "Bg", "allowed_in": "Raman", "gruneisen_parameter": 1.7, "slope_cm-1_per_GPa": 3.1, "kinetic_energy_and_motion": "O 60%, Ca 17%"}, {"frequency_cm-1": 134, "symmetry": "Bu", "allowed_in": "infrared", "gruneisen_parameter": 2.0, "slope_cm-1_per_GPa": 3.7, "kinetic_energy_and_motion": "O 46%, Cu 26%, Ca 18%"}, {"frequency_cm-1": 140, "symmetry": "Au", "allowed_in": "infrared", "gruneisen_parameter": 3.1, "slope_cm-1_per_GPa": 6.1, "kinetic_energy_and_motion": "Ca 61%, O 21%"}, {"frequency_cm-1": 141, "symmetry": "Ag", "allowed_in": "Raman", "gruneisen_parameter": 1.4, "slope_cm-1_per_GPa": 2.6, "kinetic_energy_and_motion": "O 37%, Ca 27%, Cu 23%"}, {"frequency_cm-1": 141, "symmetry": "Bg", "allowed_in": "Raman", "gruneisen_parameter": 0.3, "slope_cm-1_per_GPa": 0.7, "kinetic_energy_and_motion": "O 37%, Cu 37%, P 19%"}, {"frequency_cm-1": 146, "symmetry": "Ag", "allowed_in": "Raman", "gruneisen_parameter": 1.7, "slope_cm-1_per_GPa": 3.4, "kinetic_energy_and_motion": "O 38%, Ca 36%"}, {"frequency_cm-1": 148, "symmetry": "Bg", "allowed_in": "Raman", "gruneisen_parameter": 1.1, "slope_cm-1_per_GPa": 2.3, "kinetic_energy_and_motion": "Cu 40%, Ca 28%, O 24%"}, {"frequency_cm-1": 155, "symmetry": "Bu", "allowed_in": "infrared", "gruneisen_parameter": 0.6, "slope_cm-1_per_GPa": 1.4, "kinetic_energy_and_motion": "O 39%, Ca 35%"}, {"frequency_cm-1": 161, "symmetry": "Bg", "allowed_in": "Raman", "gruneisen_parameter": 0.8, "slope_cm-1_per_GPa": 1.9, "kinetic_energy_and_motion": "O 60%, Ca 18%, P 17%"}, {"frequency_cm-1": 162, "symmetry": "Au", "allowed_in": "infrared", "gruneisen_parameter": 0.6, "slope_cm-1_per_GPa": 1.3, "kinetic_energy_and_motion": "O 76%"}, {"frequency_cm-1": 166, "symmetry": "Bu", "allowed_in": "infrared", "gruneisen_parameter": 1.0, "slope_cm-1_per_GPa": 2.2, "kinetic_energy_and_motion": "O 72%, Cu 16%"}, {"frequency_cm-1": 171, "symmetry": "Au", "allowed_in": "infrared", "gruneisen_parameter": 0.8, "slope_cm-1_per_GPa": 1.9, "kinetic_energy_and_motion": "O 53%, Ca 23%, P 19%"}, {"frequency_cm-1": 176, "symmetry": "Bg", "allowed_in": "Raman", "gruneisen_parameter": 0.67, "slope_cm-1_per_GPa": 1.6, "kinetic_energy_and_motion": "O 50%, Ca 18%, P 17%"}, {"frequency_cm-1": 176, "symmetry": "Au", "allowed_in": "infrared", "gruneisen_parameter": 1.75, "slope_cm-1_per_GPa": 4.3, "kinetic_energy_and_motion": "O 46%, Cu 30%"}, {"frequency_cm-1": 177, "symmetry": "Bu", "allowed_in": "infrared", "gruneisen_parameter": 0.59, "slope_cm-1_per_GPa": 1.4, "kinetic_energy_and_motion": "Ca 34%, O 31%, Cu 24%"}, {"frequency_cm-1": 180, "symmetry": "Ag", "allowed_in": "Raman", "gruneisen_parameter": 1.35, "slope_cm-1_per_GPa": 3.4, "kinetic_energy_and_motion": "O 46%, Cu 26%, P 15%"}, {"frequency_cm-1": 180, "symmetry": "Ag", "allowed_in": "Raman", "gruneisen_parameter": 1.04, "slope_cm-1_per_GPa": 2.6, "kinetic_energy_and_motion": "Ca 39%, O 36%, Cu 21%"}, {"frequency_cm-1": 181, "symmetry": "Bu", "allowed_in": "infrared", "gruneisen_parameter": 1.87, "slope_cm-1_per_GPa": 4.7, "kinetic_energy_and_motion": "Ca 52%, O 32%"}, {"frequency_cm-1": 193, "symmetry": "Bg", "allowed_in": "Raman", "gruneisen_parameter": 1.23, "slope_cm-1_per_GPa": 3.3, "kinetic_energy_and_motion": "O 63%, Ca 20%"}, {"frequency_cm-1": 194, "symmetry": "Au", "allowed_in": "infrared", "gruneisen_parameter": 1.63, "slope_cm-1_per_GPa": 4.4, "kinetic_energy_and_motion": "Ca 70%, O 20%"}, {"frequency_cm-1": 196, "symmetry": "Ag", "allowed_in": "Raman", "gruneisen_parameter": 1.49, "slope_cm-1_per_GPa": 4.0, "kinetic_energy_and_motion": "O 73%; turns P₂O₇ groups"}, {"frequency_cm-1": 201, "symmetry": "Ag", "allowed_in": "Raman", "gruneisen_parameter": 1.38, "slope_cm-1_per_GPa": 3.8, "kinetic_energy_and_motion": "Ca 49%, O 38%"}, {"frequency_cm-1": 206, "symmetry": "Bu", "allowed_in": "infrared", "gruneisen_parameter": 1.85, "slope_cm-1_per_GPa": 5.3, "kinetic_energy_and_motion": "O 58%, Ca 27%"}, {"frequency_cm-1": 208, "symmetry": "Bg", "allowed_in": "Raman", "gruneisen_parameter": 1.37, "slope_cm-1_per_GPa": 4.0, "kinetic_energy_and_motion": "Ca 52%, O 21%"}, {"frequency_cm-1": 212, "symmetry": "Au", "allowed_in": "infrared", "gruneisen_parameter": 0.57, "slope_cm-1_per_GPa": 1.7, "kinetic_energy_and_motion": "O 67%, P 27%; shifts P₂O₇ groups"}, {"frequency_cm-1": 215, "symmetry": "Bg", "allowed_in": "Raman", "gruneisen_parameter": 0.83, "slope_cm-1_per_GPa": 2.5, "kinetic_energy_and_motion": "O 46%, Ca 26%, Cu 21%"}, {"frequency_cm-1": 215, "symmetry": "Bu", "allowed_in": "infrared", "gruneisen_parameter": 0.77, "slope_cm-1_per_GPa": 2.3, "kinetic_energy_and_motion": "O 62%, Ca 17%, Cu 16%"}, {"frequency_cm-1": 221, "symmetry": "Ag", "allowed_in": "Raman", "gruneisen_parameter": 1.49, "slope_cm-1_per_GPa": 4.6, "kinetic_energy_and_motion": "O 62%"}, {"frequency_cm-1": 225, "symmetry": "Au", "allowed_in": "infrared", "gruneisen_parameter": 1.06, "slope_cm-1_per_GPa": 3.3, "kinetic_energy_and_motion": "O 43%, Ca 38%"}, {"frequency_cm-1": 241, "symmetry": "Bg", "allowed_in": "Raman", "gruneisen_parameter": 1.45, "slope_cm-1_per_GPa": 4.9, "kinetic_energy_and_motion": "Ca 44%, O 31%, Cu 21%"}, {"frequency_cm-1": 244, "symmetry": "Au", "allowed_in": "infrared", "gruneisen_parameter": 0.91, "slope_cm-1_per_GPa": 3.1, "kinetic_energy_and_motion": "O 71%, P 18%; turns P₂O₇ groups"}, {"frequency_cm-1": 248, "symmetry": "Ag", "allowed_in": "Raman", "gruneisen_parameter": 0.97, "slope_cm-1_per_GPa": 3.3, "kinetic_energy_and_motion": "O 67%, P 20%"}, {"frequency_cm-1": 248, "symmetry": "Bu", "allowed_in": "infrared", "gruneisen_parameter": 1.26, "slope_cm-1_per_GPa": 4.3, "kinetic_energy_and_motion": "O 57%, Ca 24%"}, {"frequency_cm-1": 251, "symmetry": "Bg", "allowed_in": "Raman", "gruneisen_parameter": 1.27, "slope_cm-1_per_GPa": 4.4, "kinetic_energy_and_motion": "O 51%, Ca 22%, Cu 18%"}, {"frequency_cm-1": 255, "symmetry": "Bu", "allowed_in": "infrared", "gruneisen_parameter": 0.92, "slope_cm-1_per_GPa": 3.3, "kinetic_energy_and_motion": "O 56%, Ca 30%"}, {"frequency_cm-1": 259, "symmetry": "Bu", "allowed_in": "infrared", "gruneisen_parameter": 0.93, "slope_cm-1_per_GPa": 3.3, "kinetic_energy_and_motion": "O 70%, Cu 21%; bends P₂O₇ groups"}, {"frequency_cm-1": 262, "symmetry": "Au", "allowed_in": "infrared", "gruneisen_parameter": 1.12, "slope_cm-1_per_GPa": 4.1, "kinetic_energy_and_motion": "O 77%"}, {"frequency_cm-1": 265, "symmetry": "Ag", "allowed_in": "Raman", "gruneisen_parameter": 1.13, "slope_cm-1_per_GPa": 4.1, "kinetic_energy_and_motion": "O 57%, Cu 22%"}, {"frequency_cm-1": 271, "symmetry": "Bg", "allowed_in": "Raman", "gruneisen_parameter": 0.67, "slope_cm-1_per_GPa": 2.5, "kinetic_energy_and_motion": "O 72%"}, {"frequency_cm-1": 283, "symmetry": "Bu", "allowed_in": "infrared", "gruneisen_parameter": 0.64, "slope_cm-1_per_GPa": 2.5, "kinetic_energy_and_motion": "O 37%, Cu 34%, Ca 18%"}, {"frequency_cm-1": 296, "symmetry": "Au", "allowed_in": "infrared", "gruneisen_parameter": 1.18, "slope_cm-1_per_GPa": 4.8, "kinetic_energy_and_motion": "O 62%, Cu 27%"}, {"frequency_cm-1": 297, "symmetry": "Ag", "allowed_in": "Raman", "gruneisen_parameter": 1.02, "slope_cm-1_per_GPa": 4.2, "kinetic_energy_and_motion": "O 58%, Cu 34%"}, {"frequency_cm-1": 299, "symmetry": "Bg", "allowed_in": "Raman", "gruneisen_parameter": 0.82, "slope_cm-1_per_GPa": 3.4, "kinetic_energy_and_motion": "O 81%"}, {"frequency_cm-1": 318, "symmetry": "Ag", "allowed_in": "Raman", "gruneisen_parameter": 0.65, "slope_cm-1_per_GPa": 2.9, "kinetic_energy_and_motion": "O 88%; bends P₂O₇ groups"}, {"frequency_cm-1": 322, "symmetry": "Bu", "allowed_in": "infrared", "gruneisen_parameter": 0.79, "slope_cm-1_per_GPa": 3.5, "kinetic_energy_and_motion": "O 74%, Cu 17%; bends P₂O₇ groups"}, {"frequency_cm-1": 328, "symmetry": "Au", "allowed_in": "infrared", "gruneisen_parameter": 0.84, "slope_cm-1_per_GPa": 3.8, "kinetic_energy_and_motion": "O 54%, Cu 36%"}, {"frequency_cm-1": 331, "symmetry": "Bg", "allowed_in": "Raman", "gruneisen_parameter": 0.74, "slope_cm-1_per_GPa": 3.4, "kinetic_energy_and_motion": "O 80%; bends P₂O₇ groups"}, {"frequency_cm-1": 342, "symmetry": "Ag", "allowed_in": "Raman", "gruneisen_parameter": 0.72, "slope_cm-1_per_GPa": 3.4, "kinetic_energy_and_motion": "O 80%, P 16%; bends P₂O₇ groups"}, {"frequency_cm-1": 346, "symmetry": "Au", "allowed_in": "infrared", "gruneisen_parameter": 0.39, "slope_cm-1_per_GPa": 1.9, "kinetic_energy_and_motion": "O 94%; bends P₂O₇ groups"}, {"frequency_cm-1": 355, "symmetry": "Bg", "allowed_in": "Raman", "gruneisen_parameter": 0.56, "slope_cm-1_per_GPa": 2.8, "kinetic_energy_and_motion": "O 70%; bends P₂O₇ groups"}, {"frequency_cm-1": 363, "symmetry": "Au", "allowed_in": "infrared", "gruneisen_parameter": 0.81, "slope_cm-1_per_GPa": 4.1, "kinetic_energy_and_motion": "O 82%; bends P₂O₇ groups"}, {"frequency_cm-1": 368, "symmetry": "Bu", "allowed_in": "infrared", "gruneisen_parameter": 0.64, "slope_cm-1_per_GPa": 3.2, "kinetic_energy_and_motion": "O 77%, P 16%; bends P₂O₇ groups"}, {"frequency_cm-1": 379, "symmetry": "Bu", "allowed_in": "infrared", "gruneisen_parameter": 0.77, "slope_cm-1_per_GPa": 4.1, "kinetic_energy_and_motion": "O 85%; bends P₂O₇ groups"}, {"frequency_cm-1": 379, "symmetry": "Au", "allowed_in": "infrared", "gruneisen_parameter": 0.58, "slope_cm-1_per_GPa": 3.0, "kinetic_energy_and_motion": "O 79%; bends P₂O₇ groups"}, {"frequency_cm-1": 381, "symmetry": "Ag", "allowed_in": "Raman", "gruneisen_parameter": 0.59, "slope_cm-1_per_GPa": 3.1, "kinetic_energy_and_motion": "O 86%; bends P₂O₇ groups"}, {"frequency_cm-1": 389, "symmetry": "Bg", "allowed_in": "Raman", "gruneisen_parameter": 0.67, "slope_cm-1_per_GPa": 3.6, "kinetic_energy_and_motion": "O 75%; bends P₂O₇ groups"}, {"frequency_cm-1": 389, "symmetry": "Ag", "allowed_in": "Raman", "gruneisen_parameter": 0.82, "slope_cm-1_per_GPa": 4.4, "kinetic_energy_and_motion": "O 82%; bends P₂O₇ groups"}, {"frequency_cm-1": 411, "symmetry": "Bu", "allowed_in": "infrared", "gruneisen_parameter": 0.39, "slope_cm-1_per_GPa": 2.2, "kinetic_energy_and_motion": "O 92%; bends P₂O₇ groups"}, {"frequency_cm-1": 413, "symmetry": "Bg", "allowed_in": "Raman", "gruneisen_parameter": 0.53, "slope_cm-1_per_GPa": 3.0, "kinetic_energy_and_motion": "O 83%; bends P₂O₇ groups"}, {"frequency_cm-1": 422, "symmetry": "Au", "allowed_in": "infrared", "gruneisen_parameter": 0.32, "slope_cm-1_per_GPa": 1.9, "kinetic_energy_and_motion": "O 93%; bends P₂O₇ groups"}, {"frequency_cm-1": 426, "symmetry": "Bu", "allowed_in": "infrared", "gruneisen_parameter": 0.56, "slope_cm-1_per_GPa": 3.3, "kinetic_energy_and_motion": "O 79%, P 19%; bends P₂O₇ groups"}, {"frequency_cm-1": 441, "symmetry": "Ag", "allowed_in": "Raman", "gruneisen_parameter": 0.37, "slope_cm-1_per_GPa": 2.2, "kinetic_energy_and_motion": "O 93%; bends P₂O₇ groups"}, {"frequency_cm-1": 444, "symmetry": "Bg", "allowed_in": "Raman", "gruneisen_parameter": 0.49, "slope_cm-1_per_GPa": 3.0, "kinetic_energy_and_motion": "O 89%; bends P₂O₇ groups"}, {"frequency_cm-1": 498, "symmetry": "Ag", "allowed_in": "Raman", "gruneisen_parameter": 0.47, "slope_cm-1_per_GPa": 3.2, "kinetic_energy_and_motion": "O 89%; bends P₂O₇ groups"}, {"frequency_cm-1": 502, "symmetry": "Bu", "allowed_in": "infrared", "gruneisen_parameter": 0.46, "slope_cm-1_per_GPa": 3.2, "kinetic_energy_and_motion": "O 92%; bends P₂O₇ groups"}, {"frequency_cm-1": 504, "symmetry": "Bg", "allowed_in": "Raman", "gruneisen_parameter": 0.5, "slope_cm-1_per_GPa": 3.5, "kinetic_energy_and_motion": "O 95%; bends P₂O₇ groups"}, {"frequency_cm-1": 506, "symmetry": "Au", "allowed_in": "infrared", "gruneisen_parameter": 0.4, "slope_cm-1_per_GPa": 2.8, "kinetic_energy_and_motion": "O 86%; bends P₂O₇ groups"}, {"frequency_cm-1": 510, "symmetry": "Bu", "allowed_in": "infrared", "gruneisen_parameter": 0.1, "slope_cm-1_per_GPa": 0.7, "kinetic_energy_and_motion": "O 63%, P 36%; bends P₂O₇ groups"}, {"frequency_cm-1": 522, "symmetry": "Au", "allowed_in": "infrared", "gruneisen_parameter": 0.11, "slope_cm-1_per_GPa": 0.8, "kinetic_energy_and_motion": "O 60%, P 39%; bends P₂O₇ groups"}, {"frequency_cm-1": 527, "symmetry": "Bg", "allowed_in": "Raman", "gruneisen_parameter": 0.18, "slope_cm-1_per_GPa": 1.3, "kinetic_energy_and_motion": "O 82%, P 18%; bends P₂O₇ groups"}, {"frequency_cm-1": 529, "symmetry": "Ag", "allowed_in": "Raman", "gruneisen_parameter": 0.17, "slope_cm-1_per_GPa": 1.3, "kinetic_energy_and_motion": "O 67%, P 32%; bends P₂O₇ groups"}, {"frequency_cm-1": 530, "symmetry": "Au", "allowed_in": "infrared", "gruneisen_parameter": 0.3, "slope_cm-1_per_GPa": 2.2, "kinetic_energy_and_motion": "O 80%, P 19%; bends P₂O₇ groups"}, {"frequency_cm-1": 531, "symmetry": "Bg", "allowed_in": "Raman", "gruneisen_parameter": 0.17, "slope_cm-1_per_GPa": 1.2, "kinetic_energy_and_motion": "O 74%, P 25%; bends P₂O₇ groups"}, {"frequency_cm-1": 536, "symmetry": "Ag", "allowed_in": "Raman", "gruneisen_parameter": 0.23, "slope_cm-1_per_GPa": 1.7, "kinetic_energy_and_motion": "O 72%, P 27%; bends P₂O₇ groups"}, {"frequency_cm-1": 538, "symmetry": "Bu", "allowed_in": "infrared", "gruneisen_parameter": 0.25, "slope_cm-1_per_GPa": 1.8, "kinetic_energy_and_motion": "O 77%, P 23%; bends P₂O₇ groups"}, {"frequency_cm-1": 549, "symmetry": "Ag", "allowed_in": "Raman", "gruneisen_parameter": 0.16, "slope_cm-1_per_GPa": 1.2, "kinetic_energy_and_motion": "O 75%, P 21%; bends P₂O₇ groups"}, {"frequency_cm-1": 556, "symmetry": "Au", "allowed_in": "infrared", "gruneisen_parameter": 0.26, "slope_cm-1_per_GPa": 2.0, "kinetic_energy_and_motion": "O 83%, P 16%; bends P₂O₇ groups"}, {"frequency_cm-1": 556, "symmetry": "Bu", "allowed_in": "infrared", "gruneisen_parameter": 0.31, "slope_cm-1_per_GPa": 2.4, "kinetic_energy_and_motion": "O 79%, P 19%; bends P₂O₇ groups"}, {"frequency_cm-1": 576, "symmetry": "Bg", "allowed_in": "Raman", "gruneisen_parameter": 0.33, "slope_cm-1_per_GPa": 2.6, "kinetic_energy_and_motion": "O 72%, P 25%; bends P₂O₇ groups"}, {"frequency_cm-1": 587, "symmetry": "Bu", "allowed_in": "infrared", "gruneisen_parameter": 0.28, "slope_cm-1_per_GPa": 2.2, "kinetic_energy_and_motion": "O 79%, P 19%; bends P₂O₇ groups"}, {"frequency_cm-1": 595, "symmetry": "Au", "allowed_in": "infrared", "gruneisen_parameter": 0.35, "slope_cm-1_per_GPa": 2.9, "kinetic_energy_and_motion": "O 77%, P 20%; bends P₂O₇ groups"}, {"frequency_cm-1": 596, "symmetry": "Ag", "allowed_in": "Raman", "gruneisen_parameter": 0.37, "slope_cm-1_per_GPa": 3.0, "kinetic_energy_and_motion": "O 80%, P 19%; bends P₂O₇ groups"}, {"frequency_cm-1": 598, "symmetry": "Bg", "allowed_in": "Raman", "gruneisen_parameter": 0.29, "slope_cm-1_per_GPa": 2.4, "kinetic_energy_and_motion": "O 77%, P 19%; bends P₂O₇ groups"}, {"frequency_cm-1": 618, "symmetry": "Ag", "allowed_in": "Raman", "gruneisen_parameter": 0.41, "slope_cm-1_per_GPa": 3.5, "kinetic_energy_and_motion": "O 75%, P 22%; bends P₂O₇ groups"}, {"frequency_cm-1": 625, "symmetry": "Au", "allowed_in": "infrared", "gruneisen_parameter": 0.4, "slope_cm-1_per_GPa": 3.5, "kinetic_energy_and_motion": "O 73%, P 25%; bends P₂O₇ groups"}, {"frequency_cm-1": 630, "symmetry": "Bu", "allowed_in": "infrared", "gruneisen_parameter": 0.42, "slope_cm-1_per_GPa": 3.7, "kinetic_energy_and_motion": "O 77%, P 20%; bends P₂O₇ groups"}, {"frequency_cm-1": 632, "symmetry": "Bg", "allowed_in": "Raman", "gruneisen_parameter": 0.44, "slope_cm-1_per_GPa": 3.9, "kinetic_energy_and_motion": "O 77%, P 20%; bends P₂O₇ groups"}, {"frequency_cm-1": 741, "symmetry": "Bu", "allowed_in": "infrared", "gruneisen_parameter": 0.55, "slope_cm-1_per_GPa": 5.6, "kinetic_energy_and_motion": "O 52%, P 48%; stretches P–O symmetrically"}, {"frequency_cm-1": 742, "symmetry": "Au", "allowed_in": "infrared", "gruneisen_parameter": 0.57, "slope_cm-1_per_GPa": 5.9, "kinetic_energy_and_motion": "O 56%, P 44%; stretches P–O symmetrically"}, {"frequency_cm-1": 765, "symmetry": "Bg", "allowed_in": "Raman", "gruneisen_parameter": 0.54, "slope_cm-1_per_GPa": 5.8, "kinetic_energy_and_motion": "O 60%, P 40%; stretches P–O symmetrically"}, {"frequency_cm-1": 768, "symmetry": "Ag", "allowed_in": "Raman", "gruneisen_parameter": 0.56, "slope_cm-1_per_GPa": 6.0, "kinetic_energy_and_motion": "O 59%, P 41%; stretches P–O symmetrically"}, {"frequency_cm-1": 926, "symmetry": "Bu", "allowed_in": "infrared", "gruneisen_parameter": 0.3, "slope_cm-1_per_GPa": 3.8, "kinetic_energy_and_motion": "O 82%, P 18%; stretches P–O"}, {"frequency_cm-1": 929, "symmetry": "Ag", "allowed_in": "Raman", "gruneisen_parameter": 0.32, "slope_cm-1_per_GPa": 4.1, "kinetic_energy_and_motion": "O 79%, P 21%; stretches P–O"}, {"frequency_cm-1": 935, "symmetry": "Au", "allowed_in": "infrared", "gruneisen_parameter": 0.29, "slope_cm-1_per_GPa": 3.7, "kinetic_energy_and_motion": "O 82%, P 18%; stretches P–O"}, {"frequency_cm-1": 947, "symmetry": "Bg", "allowed_in": "Raman", "gruneisen_parameter": 0.32, "slope_cm-1_per_GPa": 4.2, "kinetic_energy_and_motion": "O 77%, P 23%; stretches P–O"}, {"frequency_cm-1": 990, "symmetry": "Ag", "allowed_in": "Raman", "gruneisen_parameter": 0.03, "slope_cm-1_per_GPa": 0.4, "kinetic_energy_and_motion": "O 90%; stretches P–O antisymmetrically"}, {"frequency_cm-1": 995, "symmetry": "Bg", "allowed_in": "Raman", "gruneisen_parameter": 0.03, "slope_cm-1_per_GPa": 0.5, "kinetic_energy_and_motion": "O 90%; stretches P–O antisymmetrically"}, {"frequency_cm-1": 998, "symmetry": "Bu", "allowed_in": "infrared", "gruneisen_parameter": 0.03, "slope_cm-1_per_GPa": 0.4, "kinetic_energy_and_motion": "O 91%; stretches P–O"}, {"frequency_cm-1": 1000, "symmetry": "Au", "allowed_in": "infrared", "gruneisen_parameter": 0.07, "slope_cm-1_per_GPa": 1.0, "kinetic_energy_and_motion": "O 88%; stretches P–O antisymmetrically"}, {"frequency_cm-1": 1014, "symmetry": "Ag", "allowed_in": "Raman", "gruneisen_parameter": 0.23, "slope_cm-1_per_GPa": 3.2, "kinetic_energy_and_motion": "O 61%, P 39%; stretches P–O antisymmetrically"}, {"frequency_cm-1": 1016, "symmetry": "Bg", "allowed_in": "Raman", "gruneisen_parameter": 0.21, "slope_cm-1_per_GPa": 3.0, "kinetic_energy_and_motion": "O 59%, P 41%; stretches P–O antisymmetrically"}, {"frequency_cm-1": 1020, "symmetry": "Au", "allowed_in": "infrared", "gruneisen_parameter": 0.36, "slope_cm-1_per_GPa": 5.1, "kinetic_energy_and_motion": "O 73%, P 27%; stretches P–O"}, {"frequency_cm-1": 1021, "symmetry": "Bu", "allowed_in": "infrared", "gruneisen_parameter": 0.36, "slope_cm-1_per_GPa": 5.1, "kinetic_energy_and_motion": "O 76%, P 24%; stretches P–O"}, {"frequency_cm-1": 1032, "symmetry": "Bu", "allowed_in": "infrared", "gruneisen_parameter": 0.19, "slope_cm-1_per_GPa": 2.7, "kinetic_energy_and_motion": "O 62%, P 38%; stretches P–O antisymmetrically"}, {"frequency_cm-1": 1043, "symmetry": "Ag", "allowed_in": "Raman", "gruneisen_parameter": 0.36, "slope_cm-1_per_GPa": 5.2, "kinetic_energy_and_motion": "O 68%, P 32%; stretches P–O"}, {"frequency_cm-1": 1051, "symmetry": "Bg", "allowed_in": "Raman", "gruneisen_parameter": 0.35, "slope_cm-1_per_GPa": 5.2, "kinetic_energy_and_motion": "O 75%, P 25%; stretches P–O symmetrically"}, {"frequency_cm-1": 1052, "symmetry": "Au", "allowed_in": "infrared", "gruneisen_parameter": 0.17, "slope_cm-1_per_GPa": 2.5, "kinetic_energy_and_motion": "O 63%, P 37%; stretches P–O antisymmetrically"}, {"frequency_cm-1": 1074, "symmetry": "Ag", "allowed_in": "Raman", "gruneisen_parameter": 0.38, "slope_cm-1_per_GPa": 5.6, "kinetic_energy_and_motion": "O 67%, P 33%; stretches P–O"}, {"frequency_cm-1": 1080, "symmetry": "Au", "allowed_in": "infrared", "gruneisen_parameter": 0.37, "slope_cm-1_per_GPa": 5.5, "kinetic_energy_and_motion": "O 65%, P 35%; stretches P–O"}, {"frequency_cm-1": 1095, "symmetry": "Bg", "allowed_in": "Raman", "gruneisen_parameter": 0.4, "slope_cm-1_per_GPa": 6.1, "kinetic_energy_and_motion": "O 60%, P 40%; stretches P–O antisymmetrically"}, {"frequency_cm-1": 1103, "symmetry": "Bu", "allowed_in": "infrared", "gruneisen_parameter": 0.41, "slope_cm-1_per_GPa": 6.3, "kinetic_energy_and_motion": "O 59%, P 41%; stretches P–O antisymmetrically"}, {"frequency_cm-1": 1140, "symmetry": "Ag", "allowed_in": "Raman", "gruneisen_parameter": 0.39, "slope_cm-1_per_GPa": 6.1, "kinetic_energy_and_motion": "O 59%, P 41%; stretches P–O antisymmetrically"}, {"frequency_cm-1": 1145, "symmetry": "Au", "allowed_in": "infrared", "gruneisen_parameter": 0.4, "slope_cm-1_per_GPa": 6.4, "kinetic_energy_and_motion": "O 59%, P 41%; stretches P–O antisymmetrically"}, {"frequency_cm-1": 1145, "symmetry": "Bu", "allowed_in": "infrared", "gruneisen_parameter": 0.36, "slope_cm-1_per_GPa": 5.7, "kinetic_energy_and_motion": "O 59%, P 41%; stretches P–O antisymmetrically"}, {"frequency_cm-1": 1146, "symmetry": "Bg", "allowed_in": "Raman", "gruneisen_parameter": 0.31, "slope_cm-1_per_GPa": 5.0, "kinetic_energy_and_motion": "O 60%, P 40%; stretches P–O antisymmetrically"}, {"frequency_cm-1": 1150, "symmetry": "Ag", "allowed_in": "Raman", "gruneisen_parameter": 0.35, "slope_cm-1_per_GPa": 5.5, "kinetic_energy_and_motion": "O 60%, P 40%; stretches P–O antisymmetrically"}, {"frequency_cm-1": 1170, "symmetry": "Bg", "allowed_in": "Raman", "gruneisen_parameter": 0.35, "slope_cm-1_per_GPa": 5.6, "kinetic_energy_and_motion": "O 58%, P 41%; stretches P–O antisymmetrically"}, {"frequency_cm-1": 1175, "symmetry": "Bu", "allowed_in": "infrared", "gruneisen_parameter": 0.33, "slope_cm-1_per_GPa": 5.3, "kinetic_energy_and_motion": "O 59%, P 41%; stretches P–O antisymmetrically"}, {"frequency_cm-1": 1200, "symmetry": "Au", "allowed_in": "infrared", "gruneisen_parameter": 0.34, "slope_cm-1_per_GPa": 5.6, "kinetic_energy_and_motion": "O 57%, P 43%; stretches P–O antisymmetrically"}], "bulk_modulus_GPa": 72, "percent_change_of_axes_for_1_percent_of_volume": {"a": 0.32, "b": 0.24, "c": 0.32}}, "ground_state": {"method": "r²SCAN", "program": "dft", "energy_above_hull_meV_per_atom": 0, "magnetic_order": "antiferromagnetic"}, "notes_on_the_results": {"notes": ["A separate calculation of its harmonic spectrum, by frozen waves, found no imaginary mode at its own wavevectors.", "The remaining notes are on the crystal's structure and ground state.", "Learned potentials relaxed some other structures of this formula and put them higher, and DFT didn't calculate them, so one may still be lower.", "Without a U, the gap in r²SCAN of a compound with moments on an open d shell can be several times too narrow."]}, "run_times": {"this_property": ["r²SCAN relaxation in a fixed cell, 7 runs (44 atoms, 72 k-points, spin-polarised): from 1.9 min (4 steps) to 3.9 min (7 steps) on 16 vCPUs (AMD EPYC), summing to 18 min.", "r²SCAN finite-difference Γ-point phonons with their ground state, 3 runs (44 atoms, 30 k-points, spin-polarised): 37 to 45 min each on 16 vCPUs (AMD EPYC), summing to 2.1 h.", "Together these used 39 vCPU-hours."]}}